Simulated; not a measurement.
{"formula": "Zr4NiIr", "space_group": "I422", "property": "orbital make-up of the electronic states", "method": {"name": "r²SCAN, with Löwdin's projections of the states", "program": "our DFT code", "known_error": "In our tests on 61 crystals, our DFT code and VASP agreed within 0.05 eV on a centre and 1 point on a share nine times in ten, but another choice of orbitals often changes a share by 10 to 60% of itself, and typically moves a centre by 0.1 eV, or by 0.3 for an early metal's d and 0.7 for a metal's p."}, "notes": ["Our DFT code projects the states on free atoms' orbitals, made orthogonal by Löwdin's method, and our own script averages over energy, so counts and shares are approximate.", "A shell's centre is the mean energy of the middle 80% of its filled states, over all its element's atoms, and its marks are the means around their 10% and 90% points. Its count includes its share of the bonds, so a formally empty shell has one too.", "Energies are from the Fermi level, and states are counted down to −12 eV, or −17 for Zr 4d. A shell may have gaps between its marks, so its centre is a mean and needn't be a level. Weight in a distant band can pull a mark far out, and the centre too.", "Densities of states are of both spins, and are converged to about 5%, except beside narrow peaks and in dips. Those at the Fermi level are averaged over about 0.1 eV, so beside a steep edge they take in its tail.", "The rest of the states lies in shells that aren't named, such as most elements' outer s, or in no orbital, as between the atoms. Most metals' empty p shells aren't projected on, so their neighbours' counts and shares take in part of that weight.", "These states are calculated without spin–orbit coupling, which would split Ir 5d."], "values": {"filled_shells": {"Zr 4d": {"electrons_per_atom": 3.1, "centre_eV": -1.68, "lower_mark_eV": -4.1, "upper_mark_eV": -0.2}, "Ni 3d": {"electrons_per_atom": 8.8, "centre_eV": -2.18, "lower_mark_eV": -3.3, "upper_mark_eV": -1.2}, "Ir 5d": {"electrons_per_atom": 8.0, "centre_eV": -3.42, "lower_mark_eV": -4.3, "upper_mark_eV": -1.6}}, "states_at_the_fermi_level_per_eV_per_atom": 1.2, "mean_states_per_eV_per_atom_in_ranges_from_the_fermi_level": {"−1.5 to 0 eV": 1.02, "−0.3 to 0 eV": 1.45, "0 to 0.3 eV": 0.89, "0 to 1.5 eV": 0.93}, "shares_at_the_fermi_level_percent": {"Zr 4d": 72, "Ni 3d": 8, "Ir 5d": 6, "the rest": 15}, "states_at_the_fermi_level_per_eV_per_atom_of_its_element": {"Zr 4d": 1.3, "Ni 3d": 0.54, "Ir 5d": 0.4}}, "structure": {"cell": {"a": 6.506, "c": 5.45}, "sites": [["Zr", "8j", 0.3342, 0.8342, 0.25], ["Ni", "2a", 0, 0, 0], ["Ir", "2b", 0, 0, 0.5]], "relaxed_in": "r²SCAN", "starting_structure": "a calculated one, made by putting other elements into a structure from the Materials Project or the Crystallography Open Database and relaxing it with the learned potential PET-OMat"}, "ground_state": {"method": "r²SCAN", "program": "our DFT code", "energy_above_hull_meV_per_atom": 18, "magnetic_order": "none"}, "notes_on_the_results": {"notes": ["Within 1.5 eV of the Fermi level the density of states, per eV and atom and averaged over about 0.1 eV, is highest (1.50) at −0.15 eV. It stays above half of that from −0.88 to +1.38 eV. Within 1.5 eV of the Fermi level it is lowest (0.55) at the upper end of that range."]}, "run_times": {"this_property": ["Our DFT code, r²SCAN single point with density of states (6 atoms, 9×9×9 k-mesh, 16×16×16 k-mesh for the density of states): 27 s on 16 vCPUs (AMD EPYC)."]}}